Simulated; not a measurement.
{"formula": "Mn3Pd7Cu2", "space_group": "Fmmm", "property": "orbital make-up of the electronic states", "method": {"name": "r²SCAN, with Löwdin's projections of the states", "program": "our DFT code", "known_error": "In our tests on 61 crystals, our DFT code and VASP agreed within 0.05 eV on a centre and 1 point on a share nine times in ten, but another choice of orbitals often changes a share by 10 to 60% of itself, and typically moves a centre by 0.1 eV, or by 0.3 for an early metal's d and 0.7 for a metal's p."}, "notes": ["Our DFT code projects the states on free atoms' orbitals, made orthogonal by Löwdin's method, and our own script averages over energy, so counts and shares are approximate.", "A shell's centre is the mean energy of the middle 80% of its filled states, over all its element's atoms, and its marks are the means around their 10% and 90% points. Its count includes its share of the bonds, so a formally empty shell has one too.", "Energies are from the Fermi level, and states are counted down to −12 eV. A shell may have gaps between its marks, so its centre is a mean and needn't be a level. Weight in a distant band can pull a mark far out, and the centre too.", "Densities of states are of both spins, and are converged to about 5%, except beside narrow peaks and in dips. Those at the Fermi level are averaged over about 0.1 eV, so beside a steep edge they take in its tail.", "The remaining notes are on the crystal's structure and ground state.", "A non-collinear magnetic order, of which none was calculated, may be lower.", "r²SCAN can give a metal moments that are too large, or that the real one lacks, and can choose the wrong order."], "caution": "Some of these results are doubtful; see the notes after them.", "values": {"filled_shells": {"Mn 3d": {"electrons_per_atom": 5.4, "centre_eV": -3.12, "lower_mark_eV": -4.8, "upper_mark_eV": -1.3}, "Pd 4d": {"electrons_per_atom": 9.4, "centre_eV": -2.81, "lower_mark_eV": -4.7, "upper_mark_eV": -0.9}, "Cu 3d": {"electrons_per_atom": 9.8, "centre_eV": -2.3, "lower_mark_eV": -3.9, "upper_mark_eV": -1.1}}, "states_at_the_fermi_level_per_eV_per_atom": 0.35, "mean_states_per_eV_per_atom_in_ranges_from_the_fermi_level": {"−1.5 to 0 eV": 1.24, "−0.3 to 0 eV": 0.46, "0 to 0.3 eV": 0.35, "0 to 1.5 eV": 0.34}, "shares_at_the_fermi_level_percent": {"Pd 4d": 40, "Mn 3d": 13, "Cu 3d": 6, "the rest": 42}, "states_at_the_fermi_level_per_eV_per_atom_of_its_element": {"Mn 3d": 0.18, "Pd 4d": 0.24, "Cu 3d": 0.12}}, "structure": {"cell": {"a": 5.657, "b": 7.151, "c": 17.047}, "sites": [["Mn", "4a", 0, 0, 0], ["Mn", "8i", 0, 0, 0.3329], ["Pd", "4b", 0, 0, 0.5], ["Pd", "8f", 0.25, 0.25, 0.25], ["Pd", "16j", 0.25, 0.25, 0.0865], ["Cu", "8i", 0, 0, 0.1676]], "relaxed_in": "r²SCAN", "starting_structure": "a calculated one from the Alexandria database"}, "ground_state": {"method": "r²SCAN", "program": "our DFT code", "energy_above_hull_meV_per_atom": 31, "magnetic_order": "antiferromagnetic"}, "notes_on_the_results": {"notes": ["Within 1.5 eV of the Fermi level the density of states, per eV and atom and averaged over about 0.1 eV, is highest (2.21) at the lower end of that range. Within 1.5 eV of the Fermi level it is lowest (0.30) at +0.75 eV.", "The rest of the states lies in shells that aren't named, such as most elements' outer s, or in no orbital, as between the atoms. At the Fermi level it is so large that the named shells are a poor description. Most metals' empty p shells aren't projected on, so their neighbours' counts and shares take in part of that weight."]}, "run_times": {"this_property": ["Our DFT code, r²SCAN single point with density of states (24 atoms, 128 k-points, 960-point k-mesh for the density of states, spin-polarised): 5.2 min on 16 vCPUs (AMD EPYC)."]}}